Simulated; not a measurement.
{"formula": "AgCd2GaSe4", "space_group": "I-42m", "property": "point defect", "of": {"defect": "N on Se's site"}, "method": {"name": "HSE06 supercell at one k-point, with the atoms held where r²SCAN+rVV10 left them after a search in PBEsol, and corrected for its size", "program": "VASP 6.6.1, with our DFT code for the band gap and the permittivities, and pydefect 0.10.1 for the correction", "known_error": "Only two deep acceptors' levels were checked, which were 0.06 and 0.13 eV deeper than measured; it binds localised holes less deeply than our study in r²SCAN, by up to 2 eV in the widest gaps."}, "notes": ["Charges from +3 to −1 were calculated, in a supercell of 48 atoms whose images lie 11.2 Å apart. There, at one mean-value k-point, away from Γ, VASP relaxed 16 defect structures with PBEsol, and then, with r²SCAN+rVV10, the best at each charge that the defect held. A relaxation stops, often at its first step in the second functional, once it is predicted to gain under 4 meV more in the first or 8 meV in the second, and that gain is counted. One that runs out of steps may have up to 50 meV left. The size correction (after Kumagai and Oba) uses a static permittivity of 10.1 to 10.2 by axis.", "Only the nearest neighbours are listed, so longer bonds may be left out.", "The remaining notes are on the crystal's structure and ground state.", "r²SCAN+rVV10 puts Cu's and Ag's filled d levels too high, so such a compound's gap is typically 0.6 to 1.1 eV too narrow, and can close."], "caution": "Some of these results are doubtful; see the notes after them.", "structure": {"cell": {"a": 6.053, "c": 11.533}, "sites": [["Ag", "2a", 0, 0, 0], ["Cd", "4d", 0, 0.5, 0.25], ["Ga", "2b", 0, 0, 0.5], ["Se", "8i", 0.2334, 0.2334, 0.383]], "relaxed_in": "r²SCAN+rVV10", "starting_structure": "a calculated one from the Alexandria database"}, "values": {"host_band_gap_eV": 1.44, "stable_charges": [0, -1], "further_charges_may_be_stable": true, "transition_levels": [{"charges": "0/-1", "above_valence_band_eV": null, "below_conduction_band_eV": null}]}, "ground_state": {"method": "r²SCAN+rVV10", "program": "our DFT code", "energy_above_hull_meV_per_atom": 2, "magnetic_order": "none"}, "notes_on_the_results": {"notes": ["VASP then ran HSE06 on three of the defect's structures and on the perfect cell, with the atoms held. Those are the states that were stable in r²SCAN or might become so, and the hybrid hasn't tested any other charge. The valence-band top is the perfect cell's highest level, moved by r²SCAN's step from its k-point to the true top, and the gap of 1.4 eV is HSE06's by our DFT code.", "As the Fermi level rises through the gap, the defect's charge goes from 0 to −1. (0/−1) isn't settled: at a charge of 0, the study in r²SCAN, with self-interaction taken out, traps its hole, and the hybrid binds it less than that study does, and by under 0.6 eV if at all, on a structure from that study. It isn't known whether the defect can turn positive.", "Counting from the valence-band top, the study from r²SCAN+rVV10's energies, in the same gap, has (0/−1) at 0.34 eV. That study's energy at a charge of 0 isn't plain r²SCAN's, whose self-interaction tends to spread a carrier. The trapped hole's energy is taken from its orbital, as calculated in the same structure without that carrier.", "At a charge of −1, it has 1 Ga at 1.88 Å, 2 Cd at 2.18 Å and 1 Ag at 2.24 Å, where Se had 1 Ga at 2.41 Å, 2 Cd at 2.64 Å and 1 Ag at 2.65 Å.", "With self-interaction taken out, the study in r²SCAN traps a hole 0.34 eV from the valence-band top, at a charge of 0. Methods can differ by half an eV or more on such a carrier, even on one structure.", "These further numbers aren't settled. A state at a charge of 0 isn't counted, since a carrier is bound less than in r²SCAN with its self-interaction taken out. If it is counted, then by HSE06's own states, at 0 and −1, (0/−1) lies 0.22 eV above the valence-band top.", "No starting structure put a second hole into the first one's distortion, so a state with two may lie lower than any here, which would deepen its level or add one."]}, "run_times": {"this_property": ["Our DFT code, r²SCAN single point, 2 runs (8 atoms): 9 s (75 k-points) and 14 s (200 k-points) on 4 vCPUs (AMD EPYC).", "Our DFT code, r²SCAN single point with band energies, 3 runs (8 atoms, 5×5×5 k-mesh): from 10 s (bands at 3 k-points) to 25 s (bands at 70 k-points) on 4 vCPUs (AMD EPYC), summing to 47 s.", "Our DFT code, HSE06 single point with band energies (8 atoms, 75 k-points, bands at 1 k-point): 47 s on 16 vCPUs (AMD EPYC).", "Our DFT code, r²SCAN DFPT Γ-point phonons, permittivity and Born charges with their ground state (8 atoms, 5×5×5 k-mesh, further k-points of its own for the field's response): 67 s on 16 vCPUs (AMD EPYC).", "pydefect, finite-size charge corrections, 22 runs: 2 to 3 s each on 4 vCPUs, summing to 53 s.", "Its runs, timed or not, include those on the perfect crystal, and the semilocal search for the defect's structures."]}}